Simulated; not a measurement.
{"formula": "KPuS2", "space_group": "R-3m", "property": "orbital make-up of the electronic states", "method": {"name": "r²SCAN+rVV10, with Löwdin's projections of the states", "program": "our DFT code", "known_error": "In our tests on 61 crystals, our DFT code and VASP agreed within 0.05 eV on a centre and 1 point on a share nine times in ten, but another choice of orbitals often changes a share by 10 to 60% of itself, and typically moves a centre by 0.1 eV, or by 0.3 for an early metal's d and 0.7 for a metal's p."}, "notes": ["Our DFT code projects the states on free atoms' orbitals, made orthogonal by Löwdin's method, and our own script averages over energy, so counts and shares are approximate.", "A shell's centre is the mean energy of the middle 80% of its filled states, over all its element's atoms, and its marks are the means around their 10% and 90% points. Its count includes its share of the bonds, so a formally empty shell has one too.", "Energies are from the valence-band top, and states are counted down to −12 eV, or −17 for K 3p, Pu 6d and S 3p. A shell may have gaps between its marks, so its centre is a mean and needn't be a level. Weight in a distant band can pull a mark far out, and the centre too.", "In reality the 5f states of Pu are much changed by spin–orbit coupling and by correlation, which are left out, so their figures are only a rough guide.", "The shares of the highest filled and the lowest empty state are means over any states that are degenerate with them. Those within 0.3 eV can differ, since a flatter band nearby can outweigh that state.", "The rest of the states lies in shells that aren't named, such as most elements' outer s, or in no orbital, as between the atoms. Most metals' empty p shells aren't projected on, so their neighbours' counts and shares take in part of that weight.", "The d shell of Pu is wide enough to take in part of the neighbours' states, so its weight in the filled states can be too high.", "The remaining notes are on the crystal's structure and ground state.", "A partly filled 5f shell has several states in r²SCAN, and a calculation can end in one that is up to 0.1 eV per atom above the lowest, with another gap and another ranking of the magnetic orders.", "r²SCAN puts the filled 5f levels of plutonium too high and the empty ones too low, so the real gap may be much wider than r²SCAN's.", "r²SCAN+rVV10 can choose the wrong magnetic order, or give one to a crystal that really has none."], "caution": "The crystal's structure or ground state is in some doubt; see the notes after the results.", "values": {"filled_shells": {"K 3p": {"electrons_per_atom": 6.0, "centre_eV": -14.46, "lower_mark_eV": -14.6, "upper_mark_eV": -14.2}, "Pu 6d": {"electrons_per_atom": 2.0, "centre_eV": null, "lower_mark_eV": null, "upper_mark_eV": -2.7}, "Pu 5f": {"electrons_per_atom": 5.3, "centre_eV": -1.03, "lower_mark_eV": -2.5, "upper_mark_eV": -0.5}, "S 3p": {"electrons_per_atom": 4.7, "centre_eV": -3.17, "lower_mark_eV": -4.2, "upper_mark_eV": -2.4}}, "shares_within_0.3_eV_of_the_valence_band_top_percent": {"Pu 5f": 61, "S 3p": 33, "Pu 6d": 3, "the rest": 3}, "shares_within_0.3_eV_of_the_conduction_band_bottom_percent": {"Pu 5f": 91, "Pu 6d": 4, "S 3p": 3, "the rest": 2}, "shares_of_the_highest_filled_state_percent": {"Pu 5f": 55, "S 3p": 43, "the rest": 2}, "shares_of_the_lowest_empty_state_percent": {"Pu 5f": 98, "the rest": 2}, "other_spins_edge_below_the_valence_band_top_eV": 2.13, "other_spins_edge_above_the_conduction_band_bottom_eV": 0.99, "top_and_bottom_have_opposite_spins": false}, "structure": {"cell": {"a": 4.143, "c": 21.653}, "sites": [["K", "3a", 0, 0, 0], ["Pu", "3b", 0, 0, 0.5], ["S", "6c", 0, 0, 0.2354]], "relaxed_in": "r²SCAN+rVV10", "starting_structure": "a calculated one from the Alexandria database"}, "ground_state": {"method": "r²SCAN+rVV10", "program": "our DFT code", "energy_above_hull_meV_per_atom": 0, "magnetic_order": "ferromagnetic", "kind_of_order_is_decided_in_this_method": false}, "notes_on_the_results": {"notes": ["Part of Pu 6d lies far down, among the s bands, which pull its lower mark down to −12.9 eV, and can pull its centre too, which comes out at −5.20 eV, so neither is given as a value.", "The highest energy at which K 3p holds most of the states is −14.31 eV, and the next band begins 0.80 eV above that.", "The remaining notes are on the crystal's structure and ground state.", "The ground state's moments on plutonium are the spins alone, without the orbital moments that spin–orbit coupling brings. The real moments on plutonium, and their order, may be quite different, or they may vanish.", "The magnetic order is undecided, since an order that lay near or below parallel spins in rougher runs has no final run on this structure.", "The gap depends on the magnetic order: on the k-points of the final runs in r²SCAN+rVV10, an order with opposed spins at +7.2 meV per Pu has a gap about 0.6 eV wider than the given order's.", "A distortion to a lower symmetry strains the crystal by up to 0.7%, which is averaged out in the structure that is given."]}, "run_times": {"this_property": ["Our DFT code, r²SCAN+rVV10 single point with density of states (16 atoms, 80 k-points, 448-point k-mesh for the density of states, spin-polarised): 3.0 min on 16 vCPUs (Intel Xeon)."]}}